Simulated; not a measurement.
{"formula": "Sr3Ga8", "space_group": "Immm", "property": "orbital make-up of the electronic states", "method": {"name": "r²SCAN, with Löwdin's projections of the states", "program": "our DFT code", "known_error": "In our tests on 61 crystals, our DFT code and VASP agreed within 0.05 eV on a centre and 1 point on a share nine times in ten, but another choice of orbitals often changes a share by 10 to 60% of itself, and typically moves a centre by 0.1 eV, or by 0.3 for an early metal's d and 0.7 for a metal's p."}, "notes": ["Our DFT code projects the states on free atoms' orbitals, made orthogonal by Löwdin's method, and our own script averages over energy, so counts and shares are approximate.", "A shell's centre is the mean energy of the middle 80% of its filled states, over all its element's atoms, and its marks are the means around their 10% and 90% points. Its count includes its share of the bonds, so a formally empty shell has one too.", "Energies are from the Fermi level, and states are counted down to −17 eV. A shell may have gaps between its marks, so its centre is a mean and needn't be a level. Weight in a distant band can pull a mark far out, and the centre too.", "Densities of states are of both spins, and are converged to about 5%, except beside narrow peaks and in dips. Those at the Fermi level are averaged over about 0.1 eV, so beside a steep edge they take in its tail.", "The rest of the states lies in shells that aren't named, such as most elements' outer s, or in no orbital, as between the atoms. Most metals' empty p shells aren't projected on, so their neighbours' counts and shares take in part of that weight.", "The empty d shell of Sr is projected on for the shares, and not for the counts.", "The d shell of Sr is wide enough to take in part of the neighbours' states, so its weight at the Fermi level can be too high."], "values": {"filled_shells": {"Ga 4s": {"electrons_per_atom": 1.1, "centre_eV": -6.45, "lower_mark_eV": -9.2, "upper_mark_eV": -2.6}, "Ga 4p": {"electrons_per_atom": 2.4, "centre_eV": -2.66, "lower_mark_eV": -7.3, "upper_mark_eV": -0.5}}, "states_at_the_fermi_level_per_eV_per_atom": 0.3, "mean_states_per_eV_per_atom_in_ranges_from_the_fermi_level": {"−1.5 to 0 eV": 0.48, "−0.3 to 0 eV": 0.38, "0 to 0.3 eV": 0.29, "0 to 1.5 eV": 0.29}, "shares_at_the_fermi_level_percent": {"Ga 4p": 62, "Sr 4d": 29, "Ga 4s": 6, "the rest": 3}, "states_at_the_fermi_level_per_eV_per_atom_of_its_element": {"Sr 4d": 0.32, "Ga 4s": 0.026, "Ga 4p": 0.26}}, "structure": {"cell": {"a": 4.34, "b": 4.593, "c": 25.753}, "sites": [["Sr", "2a", 0, 0, 0], ["Sr", "4j", 0.5, 0, 0.1479], ["Ga", "4i", 0, 0, 0.2492], ["Ga", "4i", 0, 0, 0.4512], ["Ga", "4j", 0.5, 0, 0.3065], ["Ga", "4j", 0.5, 0, 0.4045]], "relaxed_in": "r²SCAN", "starting_structure": "a calculated one, made by putting other elements into a structure from the Materials Project or the Crystallography Open Database and relaxing it with the learned potential PET-OMat"}, "ground_state": {"method": "r²SCAN", "program": "our DFT code", "energy_above_hull_meV_per_atom": 3, "magnetic_order": "none"}, "notes_on_the_results": {"notes": ["Within 1.5 eV of the Fermi level the density of states, per eV and atom and averaged over about 0.1 eV, is highest (0.52) at −0.55 eV. Within 1.5 eV of the Fermi level it is lowest (0.23) at +0.65 eV."]}, "run_times": {"this_property": ["Our DFT code, r²SCAN single point with density of states, 2 runs (11 atoms, 8×8×8 k-mesh, 15×15×15 k-mesh for the density of states): 62 to 75 s each on 16 vCPUs (AMD EPYC).", "Of these, the runs added for the analysis of the shells (methods run: r²SCAN) used 20 vCPU-minutes.", "Of these, the runs added for the analysis of the Fermi level (methods run: r²SCAN) used 17 vCPU-minutes.", "A calculation may also rest on runs that weren't added for it."]}}